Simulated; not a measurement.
{"series": "Responses to fields and strains: HfO2 with n Mg on cation sites and n W on cation sites, in a cell of 32 formula units, stress-free", "what_changes": "the number n", "about": "These values are gathered from the members' own records, and the series may have further members that aren't given here. A pair of members is compared in the methods that have both. The methods disagree on it if two put it in opposite orders, each by more than any stated margin, and it's otherwise too close to tell if one is within that margin. Signs are counted likewise. A percentage is null where the mean size is within the margin. Agreement between methods doesn't show that they're right.", "quantities": [{"quantity": "the polar phase's mean static permittivity", "methods_and_checks": ["DFT, for one domain at 0 K, from structures that the learned potential PET-MAD proposed. Each functional has its own relaxations. Against measurements, the static permittivity of stress-free cells in r²SCAN+rVV10 had errors of −31 to +145% (8 values) in HfO2 and its alloys and −11 to +27% (6 values) in ZrO2 and its alloys."], "members": [{"member": "n = 0 (Hf32O64)", "r²SCAN+rVV10": 20.9, "r²SCAN": 21.6, "PBEsol": 22.3, "LDA": 21.1, "HSE06": 20.8}, {"member": "n = 1 (Hf30MgWO64)", "r²SCAN+rVV10": 21.6, "r²SCAN": 22.5, "PBEsol": 23.0, "LDA": 21.7, "HSE06": 21.7}, {"member": "n = 2 (Hf28Mg2W2O64)", "r²SCAN+rVV10": 21.9, "r²SCAN": 22.8, "PBEsol": 23.4, "LDA": 22.0, "HSE06": 22.2}], "agreement": {"margin": 0.2, "all methods": {"on_each_member's_sign": {"agree": 3, "disagree": 0}, "on_each_pair's_order": {"agree": 3, "disagree": 0}}, "r²SCAN against r²SCAN+rVV10": {"on_each_member's_sign": {"agree": 3, "disagree": 0}, "on_each_pair's_order": {"agree": 3, "disagree": 0}, "mean_difference": 0.833, "mean_absolute_difference_as_percent_of_the_mean_size": 3.9, "mean_absolute_difference_in_changes_between_members_as_percent_of_their_mean_size": 20.0}, "PBEsol against r²SCAN+rVV10": {"on_each_member's_sign": {"agree": 3, "disagree": 0}, "on_each_pair's_order": {"agree": 3, "disagree": 0}, "mean_difference": 1.43, "mean_absolute_difference_as_percent_of_the_mean_size": 6.7, "mean_absolute_difference_in_changes_between_members_as_percent_of_their_mean_size": 10.0}, "LDA against r²SCAN+rVV10": {"on_each_member's_sign": {"agree": 3, "disagree": 0}, "on_each_pair's_order": {"agree": 3, "disagree": 0}, "mean_difference": 0.133, "mean_absolute_difference_as_percent_of_the_mean_size": 0.6, "mean_absolute_difference_in_changes_between_members_as_percent_of_their_mean_size": 10.0}, "HSE06 against r²SCAN+rVV10": {"on_each_member's_sign": {"agree": 3, "disagree": 0}, "on_each_pair's_order": {"agree": 3, "disagree": 0}, "mean_difference": 0.1, "mean_absolute_difference_as_percent_of_the_mean_size": 0.8, "mean_absolute_difference_in_changes_between_members_as_percent_of_their_mean_size": 40.0}}}, {"quantity": "the polar phase's e33, in C/m²", "methods_and_checks": ["DFT, for one domain at 0 K, from structures that the learned potential PET-MAD proposed. Each functional has its own relaxations. Signs are for an axis along the polarisation, as counted from the fluorite structure. This quantity wasn't checked against measurements in HfO2 or ZrO2."], "members": [{"member": "n = 0 (Hf32O64)", "r²SCAN+rVV10": -1.4, "r²SCAN": -1.27, "PBEsol": -1.34, "LDA": -1.47, "HSE06": -1.3}, {"member": "n = 1 (Hf30MgWO64)", "r²SCAN+rVV10": -1.43, "r²SCAN": -1.38, "PBEsol": -1.36, "LDA": -1.46, "HSE06": -1.42}, {"member": "n = 2 (Hf28Mg2W2O64)", "r²SCAN+rVV10": -1.47, "r²SCAN": -1.43, "PBEsol": -1.4, "LDA": -1.5, "HSE06": -1.48}], "agreement": {"margin": 0.015, "all methods": {"on_each_member's_sign": {"agree": 3, "disagree": 0}, "on_each_pair's_order": {"agree": 2, "disagree": 0, "too_close_to_tell": 1}}, "r²SCAN against r²SCAN+rVV10": {"on_each_member's_sign": {"agree": 3, "disagree": 0}, "on_each_pair's_order": {"agree": 3, "disagree": 0}, "mean_difference": 0.0733, "mean_absolute_difference_as_percent_of_the_mean_size": 5.1, "mean_absolute_difference_in_changes_between_members_as_percent_of_their_mean_size": 128.6}, "PBEsol against r²SCAN+rVV10": {"on_each_member's_sign": {"agree": 3, "disagree": 0}, "on_each_pair's_order": {"agree": 3, "disagree": 0}, "mean_difference": 0.0667, "mean_absolute_difference_as_percent_of_the_mean_size": 4.7, "mean_absolute_difference_in_changes_between_members_as_percent_of_their_mean_size": 14.3}, "LDA against r²SCAN+rVV10": {"on_each_member's_sign": {"agree": 3, "disagree": 0}, "on_each_pair's_order": {"agree": 2, "disagree": 0, "too_close_to_tell": 1}, "mean_difference": -0.0433, "mean_absolute_difference_as_percent_of_the_mean_size": 3.0, "mean_absolute_difference_in_changes_between_members_as_percent_of_their_mean_size": 57.1}, "HSE06 against r²SCAN+rVV10": {"on_each_member's_sign": {"agree": 3, "disagree": 0}, "on_each_pair's_order": {"agree": 3, "disagree": 0}, "mean_difference": 0.0333, "mean_absolute_difference_as_percent_of_the_mean_size": 2.8, "mean_absolute_difference_in_changes_between_members_as_percent_of_their_mean_size": 157.1}}}, {"quantity": "the polar phase's d33 with its plane clamped, in pm/V", "methods_and_checks": ["DFT, for one domain at 0 K, from structures that the learned potential PET-MAD proposed. Each functional has its own relaxations. Signs are for an axis along the polarisation, as counted from the fluorite structure. This quantity wasn't checked against measurements in HfO2 or ZrO2."], "members": [{"member": "n = 0 (Hf32O64)", "r²SCAN+rVV10": -3.42, "r²SCAN": -3.1, "PBEsol": -3.42, "LDA": -3.64, "HSE06": -3.11}, {"member": "n = 1 (Hf30MgWO64)", "r²SCAN+rVV10": -3.62, "r²SCAN": -3.47, "PBEsol": -3.6, "LDA": -3.72, "HSE06": -3.55}, {"member": "n = 2 (Hf28Mg2W2O64)", "r²SCAN+rVV10": -3.79, "r²SCAN": -3.7, "PBEsol": -3.78, "LDA": -3.88, "HSE06": -3.83}], "agreement": {"margin": 0.05, "all methods": {"on_each_member's_sign": {"agree": 3, "disagree": 0}, "on_each_pair's_order": {"agree": 3, "disagree": 0}}, "r²SCAN against r²SCAN+rVV10": {"on_each_member's_sign": {"agree": 3, "disagree": 0}, "on_each_pair's_order": {"agree": 3, "disagree": 0}, "mean_difference": 0.187, "mean_absolute_difference_as_percent_of_the_mean_size": 5.2, "mean_absolute_difference_in_changes_between_members_as_percent_of_their_mean_size": 62.2}, "PBEsol against r²SCAN+rVV10": {"on_each_member's_sign": {"agree": 3, "disagree": 0}, "on_each_pair's_order": {"agree": 3, "disagree": 0}, "mean_difference": 0.01, "mean_absolute_difference_as_percent_of_the_mean_size": 0.3, "mean_absolute_difference_in_changes_between_members_as_percent_of_their_mean_size": 5.4}, "LDA against r²SCAN+rVV10": {"on_each_member's_sign": {"agree": 3, "disagree": 0}, "on_each_pair's_order": {"agree": 3, "disagree": 0}, "mean_difference": -0.137, "mean_absolute_difference_as_percent_of_the_mean_size": 3.8, "mean_absolute_difference_in_changes_between_members_as_percent_of_their_mean_size": 35.1}, "HSE06 against r²SCAN+rVV10": {"on_each_member's_sign": {"agree": 3, "disagree": 0}, "on_each_pair's_order": {"agree": 3, "disagree": 0}, "mean_difference": 0.113, "mean_absolute_difference_as_percent_of_the_mean_size": 3.9, "mean_absolute_difference_in_changes_between_members_as_percent_of_their_mean_size": 94.6}}}, {"quantity": "the tetragonal phase's mean static permittivity", "methods_and_checks": ["DFT, for one domain at 0 K, from structures that the learned potential PET-MAD proposed. Each functional has its own relaxations. Against measurements, the static permittivity of stress-free cells in r²SCAN+rVV10 had errors of −31 to +145% (8 values) in HfO2 and its alloys and −11 to +27% (6 values) in ZrO2 and its alloys."], "members": [{"member": "n = 0 (Hf32O64)", "r²SCAN+rVV10": 79.6, "r²SCAN": 122.1, "PBEsol": 85.4, "LDA": 56.2, "HSE06": 81.3}, {"member": "n = 1 (Hf30MgWO64)", "note": "No value in r²SCAN+rVV10. It relaxed to a structure nearer to the polar phase."}, {"member": "n = 2 (Hf28Mg2W2O64)", "note": "In every method the tetragonal cell has distorted with the cell's own period, and only 39 to 54% of the Hf and Zr that could have eight bonds keep them. That can halve its permittivity. The tetragonal phase's ions don't respond linearly to fields of ±1 MV/cm in r²SCAN+rVV10, so its linear values may hold only for much smaller ones.", "r²SCAN+rVV10": 41.8, "PBEsol": 41.9, "LDA": 36.4, "HSE06": 47.6}], "agreement": {"margin": 0.6, "all methods": {"on_each_member's_sign": {"agree": 2, "disagree": 0}, "on_each_pair's_order": {"agree": 1, "disagree": 0}}, "PBEsol against r²SCAN+rVV10": {"on_each_member's_sign": {"agree": 2, "disagree": 0}, "on_each_pair's_order": {"agree": 1, "disagree": 0}, "mean_difference": 2.95, "mean_absolute_difference_as_percent_of_the_mean_size": 4.9, "mean_absolute_difference_in_changes_between_members_as_percent_of_their_mean_size": 15.1}, "LDA against r²SCAN+rVV10": {"on_each_member's_sign": {"agree": 2, "disagree": 0}, "on_each_pair's_order": {"agree": 1, "disagree": 0}, "mean_difference": -14.4, "mean_absolute_difference_as_percent_of_the_mean_size": 23.7, "mean_absolute_difference_in_changes_between_members_as_percent_of_their_mean_size": 47.6}, "HSE06 against r²SCAN+rVV10": {"on_each_member's_sign": {"agree": 2, "disagree": 0}, "on_each_pair's_order": {"agree": 1, "disagree": 0}, "mean_difference": 3.75, "mean_absolute_difference_as_percent_of_the_mean_size": 6.2, "mean_absolute_difference_in_changes_between_members_as_percent_of_their_mean_size": 10.8}}}, {"quantity": "the monoclinic phase's mean static permittivity", "methods_and_checks": ["DFT, for one domain at 0 K, from structures that the learned potential PET-MAD proposed. Each functional has its own relaxations. Against measurements, the static permittivity of stress-free cells in r²SCAN+rVV10 had errors of −31 to +145% (8 values) in HfO2 and its alloys and −11 to +27% (6 values) in ZrO2 and its alloys."], "members": [{"member": "n = 0 (Hf32O64)", "r²SCAN+rVV10": 17.3, "r²SCAN": 17.6, "PBEsol": 18.2, "LDA": 17.5, "HSE06": 17.0}, {"member": "n = 1 (Hf30MgWO64)", "r²SCAN+rVV10": 17.8, "r²SCAN": 18.2, "PBEsol": 18.8, "LDA": 18.0, "HSE06": 17.6}, {"member": "n = 2 (Hf28Mg2W2O64)", "r²SCAN+rVV10": 18.4, "r²SCAN": 18.8, "PBEsol": 19.4, "LDA": 18.5, "HSE06": 18.3}], "agreement": {"margin": 0.2, "all methods": {"on_each_member's_sign": {"agree": 3, "disagree": 0}, "on_each_pair's_order": {"agree": 3, "disagree": 0}}, "r²SCAN against r²SCAN+rVV10": {"on_each_member's_sign": {"agree": 3, "disagree": 0}, "on_each_pair's_order": {"agree": 3, "disagree": 0}, "mean_difference": 0.367, "mean_absolute_difference_as_percent_of_the_mean_size": 2.1, "mean_absolute_difference_in_changes_between_members_as_percent_of_their_mean_size": 9.1}, "PBEsol against r²SCAN+rVV10": {"on_each_member's_sign": {"agree": 3, "disagree": 0}, "on_each_pair's_order": {"agree": 3, "disagree": 0}, "mean_difference": 0.967, "mean_absolute_difference_as_percent_of_the_mean_size": 5.4, "mean_absolute_difference_in_changes_between_members_as_percent_of_their_mean_size": 9.1}, "LDA against r²SCAN+rVV10": {"on_each_member's_sign": {"agree": 3, "disagree": 0}, "on_each_pair's_order": {"agree": 3, "disagree": 0}, "mean_difference": 0.167, "mean_absolute_difference_as_percent_of_the_mean_size": 0.9, "mean_absolute_difference_in_changes_between_members_as_percent_of_their_mean_size": 9.1}, "HSE06 against r²SCAN+rVV10": {"on_each_member's_sign": {"agree": 3, "disagree": 0}, "on_each_pair's_order": {"agree": 3, "disagree": 0}, "mean_difference": -0.2, "mean_absolute_difference_as_percent_of_the_mean_size": 1.1, "mean_absolute_difference_in_changes_between_members_as_percent_of_their_mean_size": 18.2}}}]}